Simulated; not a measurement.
{"formula": "GeO", "space_group": "Pca2_1", "property": "Seebeck coefficient against doping and temperature", "of": {"carriers": "electrons"}, "method": {"name": "Boltzmann equation at a constant relaxation time, on r²SCAN's bands with spin–orbit coupling and without rVV10", "program": "The DFT code and BoltzTraP2 26.3.1"}, "notes": ["BoltzTraP2 interpolated the bands from 476 k-points that symmetry leaves distinct, and misses further points near the edges by about 1 meV.", "Each mass is that of one parabolic band with as many electrons and the same conductivity or Seebeck coefficient.", "The values without an axis are for grains of all orientations side by side.", "While one sign of carrier conducts, the coefficient depends on how the relaxation time changes with energy, and not on its length. The second set of values has scattering in proportion to the density of states, which in doped crystals missed measurements by more, nearly always falling short, and sometimes had the wrong sign.", "Doping only moves the Fermi level in the static crystal's bands, which is crude at 10²¹ per cm³. Phonon drag and polarons are left out, and whether the crystal can be so doped or so heated isn't calculated.", "The remaining notes are on the crystal's structure and ground state.", "The gap in r²SCAN+rVV10 is typically 20 to 30% too narrow, by our tests."], "caution": "Some of these results are doubtful; see the notes after them.", "structure": {"cell": {"a": 5.054, "b": 5.268, "c": 4.739}, "sites": [["Ge", "4a", 0.0372, 0.22, 0], ["O", "4a", 0.1232, 0.0951, 0.369]], "relaxed_in": "r²SCAN+rVV10", "starting_structure": "a guess, made by putting other elements into another crystal's structure, and relaxing or resizing it with learned potentials"}, "values": {"net_doping_per_cm3": [1e+18, 1e+19, 1e+20, 1e+21], "seebeck_coefficient_microvolt_per_K": {"300 K": [-602, -406, -225, -93], "600 K": [-724, -527, -332, -159], "900 K": [-783, -585, -388, -201]}, "seebeck_coefficient_with_scattering_by_density_of_states_microvolt_per_K": {"300 K": [-507, -311, -137, -49], "600 K": [-631, -434, -244, -98], "900 K": [-705, -507, -313, -144]}, "seebeck_coefficient_by_axis_microvolt_per_K": {"a": {"300 K": [-603, -407, -225, -87], "600 K": [-719, -521, -326, -151], "900 K": [-777, -578, -381, -195]}, "b": {"300 K": [-589, -393, -214, -97], "600 K": [-725, -528, -335, -169], "900 K": [-792, -594, -398, -213]}, "c": {"300 K": [-622, -426, -244, -94], "600 K": [-731, -533, -337, -152], "900 K": [-778, -580, -382, -190]}}, "conductivity_over_relaxation_time_1e18_per_ohm_m_s": {"300 K": [0.029, 0.29, 2.9, 27], "600 K": [0.027, 0.27, 2.7, 26], "900 K": [0.026, 0.26, 2.6, 25]}, "conductivity_over_relaxation_time_by_axis_1e18_per_ohm_m_s": {"a": {"300 K": [0.03, 0.3, 3.0, 27], "600 K": [0.028, 0.27, 2.7, 25], "900 K": [0.025, 0.25, 2.5, 23]}, "b": {"300 K": [0.037, 0.37, 3.5, 31], "600 K": [0.033, 0.33, 3.3, 31], "900 K": [0.032, 0.32, 3.1, 31]}, "c": {"300 K": [0.021, 0.21, 2.1, 24], "600 K": [0.022, 0.22, 2.2, 22], "900 K": [0.021, 0.21, 2.1, 20]}}, "fermi_level_above_the_conduction_band_bottom_eV": {"300 K": [-0.11, -0.05, 0.02, 0.14], "600 K": [-0.29, -0.17, -0.04, 0.11], "900 K": [-0.49, -0.31, -0.13, 0.08]}, "conductivity_mass_in_electron_masses": {"300 K": [0.96, 0.96, 0.98, 1.0], "600 K": [1.0, 1.0, 1.0, 1.1], "900 K": [1.1, 1.1, 1.1, 1.1]}, "seebeck_mass_in_electron_masses": {"300 K": [2.3, 2.3, 2.6, 3.3], "600 K": [3.0, 3.0, 3.1, 3.3], "900 K": [3.1, 3.2, 3.2, 3.2]}, "highest_power_factor_over_relaxation_time_1e10_W_per_m_K2_s": {"300 K": 24, "600 K": 66, "900 K": 100}, "doping_at_that_power_factor_per_cm3": {"300 K": 9e+20, "600 K": 1e+21, "900 K": 1e+21}, "seebeck_coefficient_at_that_power_factor_microvolt_per_K": {"300 K": -98, "600 K": -159, "900 K": -201}, "with_a_coefficient_of_at_least_100_microvolt_per_K": {"highest_power_factor_over_relaxation_time_1e10_W_per_m_K2_s": {"300 K": 24}, "doping_at_that_power_factor_per_cm3": {"300 K": 8e+20}, "seebeck_coefficient_at_that_power_factor_microvolt_per_K": {"300 K": -102}}, "gap_of_these_bands_eV": 2.21}, "ground_state": {"method": "r²SCAN+rVV10", "program": "dft", "energy_above_hull_meV_per_atom": 170, "magnetic_order": "none"}, "notes_on_the_results": {"notes": ["The bands have a gap of 2.21 eV, against a gap of 2.22 eV without spin–orbit coupling.", "Within 0.3 eV of their bottom, the conduction bands have minima at a point near k = (0, 0.15, 0) (2 valleys), at a point near k = (0.47, 0.46, 0.32) (2 valleys, with one spin, 0.07 eV higher), at a point near k = (0.5, 0.44, 0.32) (4 valleys, with one spin, 0.07 eV higher), at a point near k = (0.5, 0.5, 0.32) (2 valleys, with one spin, 0.10 eV higher) and further off at other points. Here k is in the reciprocal axes of the conventional cell. Valleys with a barrier of under 15 meV between them count as one. Where the coupling parts the spins, a valley that is named for a point may lie beside it.", "The highest power factor is sought among the dopings of 10¹⁷ to 10²¹ per cm³ that give the coefficient the carriers' own sign, and leave the Fermi level within 0.5 eV of the gap. At 600 and 900 K it is still rising at one of those limits. At 300 K its coefficient is under 100 μV/K in size, so the carriers' own conduction of heat would leave a poor thermoelectric."], "on_the_method": {"known_error": "In our only tests with gaps over 1 eV in r²SCAN, on three oxides and TiCoSb, whose gaps reach 2.2 eV, it fell short of all 14 measured coefficients, typically by a third."}}, "run_times": {"this_property": ["r²SCAN single point, 2 runs (8 atoms): 8 s (96 k-points) and 16 s (300 k-points) on 4 vCPUs (AMD EPYC).", "r²SCAN single point with band energies, 2 runs (8 atoms, 96 k-points): 10 s (bands at 21 k-points) and 19 s (bands at 114 k-points) on 4 vCPUs (AMD EPYC).", "r²SCAN+SOC single point with band energies, 3 runs (8 atoms, 96 k-points): from 16 s (bands at 63 k-points) to 60 s (bands at 242 k-points) on 16 vCPUs (AMD EPYC), summing to 1.9 min.", "BoltzTraP2, band interpolation and Boltzmann transport (8 atoms, 12 bands, 476 irreducible k-points): 9 s on 4 vCPUs (AMD EPYC).", "BoltzTraP2, band interpolation and search for valleys (8 atoms, 12 bands, 476 irreducible k-points): 6 s on 4 vCPUs (AMD EPYC).", "Together these used 34 vCPU-minutes."]}}